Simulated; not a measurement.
{"material": "amorphous Ge₃₇Te₆₃", "family": "infrared chalcogenide glasses", "design": {"base": "Ge", "second": "Te", "second_percent": 63, "third": null, "third_percent": 0, "fourth": null, "fourth_percent": 0}, "nominal_atomic_percent": {"Ge": 37.0, "Te": 63.0}, "method": "A learned potential (a NEP) cooled 6 melts of about 100 atoms (starting temperature 1200 K) at 0.7 to 2.1 K/ps, under 0.3 GPa, and another, PET-MAD, annealed them. r²SCAN+rVV10 then relaxed each glass's atoms and volume at 0 K. The melts were cooled under a load, which was chosen to bring six trial glasses near their measured densities. So fast a quench leaves more disorder than a real glass has, and the composition may really crystallise or unmix. VASP then calculated the cells in r²SCAN+rVV10 at one k-point, without spin. A cell counts as relaxed if no force is over 0.15 eV/Å. A learned potential proposes how the ions follow a strain or a field, and directions in which it slides are pinned. That can leave one cell's modulus a fifth too high. The moduli are Voigt's averages, an upper bound. Neighbours are counted within 0.4 Å of the sum of their covalent radii but not across four-membered rings, and their means are over the atoms. The mean bond length averages each kind of bond's median. The formation energy is from the elements' crystals and molecules, whose runs had their own cutoff and k-meshes, with no correction. The electrons' responses are plain r²SCAN's. The spectrum is of independent electrons on a finer mesh, with the empty bands raised by HSE06's shift. Tauc's line is fitted where α is 100,000 to 400,000 per cm. The index is at 1550 nm, from that spectrum alone. The index leaves out the defects' absorption, below the Tauc gap or under 0.25 eV in r²SCAN. A nearly gapless cell's index can be a fifth from the others'.", "check_against_measurements": {"summary": "Against measurements on chalcogenide films and glasses, this method's mean error, and its root-mean-square error in a change, were: density 3% low and 4% (32 cases, and 1 with no value); Young's modulus 14% low and 20% (32 cases); index 7% high and 11% (18 cases); dielectric constant κ 4% high and 24% (8 cases, and 2 with no value); Tauc gap 22% low and 29% (27 cases). Over amorphous materials of all sorts, they were 1% high and 2% for 50 bond lengths, and 1% high and 13% for 53 coordination numbers. Between like materials the Tauc gap did no better than predicting no change. There were too few cases to judge dielectric constant κ. No formation energy or thermal conductivity was compared.", "properties": {"density": {"bar": "met", "least_change_taken_as_resolved": "10%"}, "Young's modulus": {"bar": "missed, with an error in a change of 20%, against a bar of 13% and 44% for predicting no change", "least_change_taken_as_resolved": "22%"}, "refractive index": {"bar": "missed, with an error in a change of 11%, against a bar of 3.5% and 22% for predicting no change", "least_change_taken_as_resolved": "13%"}, "mean bond length": {"bar": "missed, with an error in a change of 2.7% among films, against a bar of 2% and 22% for predicting no change", "least_change_taken_as_resolved": "4%"}, "mean coordination number": {"bar": "missed, with an error in a change of 13% (15% among films), against a bar of 10% and 69% for predicting no change", "least_change_taken_as_resolved": "17%"}}, "failed": {"Tauc gap, between like materials": "an error in a change of 29%, against a bar of 9% and 24% for predicting no change"}}, "remarks": ["Tauc's line is fitted to the cells' mean r²SCAN spectrum of independent electrons, raised by that much, where α is 100,000 to 400,000 cm⁻¹."], "caution": "Some of these results are doubtful; see the notes after them.", "density_g_per_cm3": {"mean": 5.43, "standard_error": 0.043, "cells": 6}, "youngs_modulus_gpa": {"mean": 23.364, "standard_error": 1.255, "cells": 6}, "refractive_index": {"mean": 4.512, "standard_error": 0.092, "cells": 4}, "static_dielectric_constant": {"mean": 25.933, "standard_error": 1.139, "cells": 3}, "tauc_gap_ev": {"mean": 0.468, "standard_error": 0.032, "cells": 4}, "mean_coordination": {"mean": 2.81, "standard_error": 0.022, "cells": 6}, "mean_bond_length_angstrom": {"mean": 2.702, "standard_error": 0.015, "cells": 6}, "formation_energy_ev_per_atom": {"mean": 0.059, "standard_error": 0.002, "cells": 6}, "reuss_lower_bound_on_youngs_modulus_gpa": 21.551, "neighbours": {"Ge": {"Ge": {"number": 0.261, "median_distance_angstrom": 2.555}, "Te": {"number": 3.257, "median_distance_angstrom": 2.682}}, "Te": {"Ge": {"number": 1.913, "median_distance_angstrom": 2.682}, "Te": {"number": 0.481, "median_distance_angstrom": 2.91}}}, "spectrum": {"note": "Near and below the gap it includes the defect states that so fast a quench leaves.", "photon_energy_ev": [0.5, 1.0, 1.5, 2.0, 2.5, 3.0, 3.5], "epsilon_2": [6.58, 8.041, 12.738, 14.28, 14.386, 14.284, 13.706]}, "notes_on_the_results": {"remarks": ["2 of the 6 melts showed Bragg peaks at first, and ended amorphous only when cooled again, faster.", "Cell 3 gave no response to a field. Its gap in r²SCAN is under 0.25 eV, which is too narrow for a finite field.", "Cell 2's response to a field is kept, but is doubtful. Its gap in r²SCAN is under 0.25 eV on the spectrum's finer mesh, and defect levels often inflate such a cell's ε∞, which here is 15.1.", "Where a cell's gap on that mesh is over 0.25 eV, ε∞ is 14.9, 16.8.", "HSE06's highest filled and lowest empty levels at Γ, which may be a defect's, lie 0.90, 0.61, 0.32, 0.94 eV apart in the cells. It puts the six levels on each side of the gap 0.29 eV further apart, on average, than r²SCAN does.", "The cells' own indices are 4.467, 4.266, 4.723, 4.625, and those cells' mean density is 5.409 g/cm³.", "These cells' mean spectrum absorbs at the index's wavelength (α is about 50,000 cm⁻¹), so that figure is the real part."]}, "run_times": ["melt and quench on a learned NEP in LAMMPS, and an anneal on PET-MAD-S 1.6, 6 runs (100 atoms): 1,169 to 1,877 s each on 4 vCPUs (AMD EPYC).", "r²SCAN+rVV10 relaxation in VASP, 6 runs (100 atoms): 411 to 1,979 s each on 16 vCPUs (AMD EPYC, Intel Xeon).", "r²SCAN response to a field in VASP, 3 runs (100 atoms): 2,071 to 3,984 s each on 16 vCPUs (AMD EPYC, Intel Xeon).", "r²SCAN+rVV10 force constants in VASP, 3 runs (100 atoms): 583 to 818 s each on 16 vCPUs (AMD EPYC).", "r²SCAN+rVV10 elastic constants in VASP, 6 runs (100 atoms): 784 to 2,289 s each on 16 vCPUs (AMD EPYC, Intel Xeon).", "HSE06 levels in VASP, 4 runs (100 atoms): 196 to 401 s each on 16 vCPUs (AMD EPYC, Intel Xeon).", "r²SCAN optical spectrum in VASP, 4 runs (100 atoms): 448 to 882 s each on 16 vCPUs (AMD EPYC, Intel Xeon).", "r²SCAN response to a field in VASP, with no result: 59 s on 16 vCPUs (Intel Xeon)."]}